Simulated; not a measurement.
{"formula": "Au7GeBi2", "space_group": "P-4m2", "property": "Bader charges", "method": {"name": "r²SCAN, with Bader's analysis of the density", "program": "our DFT code", "known_error": "In our tests on over 100 crystals, our DFT code's and VASP's mean charges of an element differed by 0.01 e in the median, and by about 0.3 e at most, in perchlorates, where our DFT code's match a calculation with all the electrons."}, "notes": ["Sites are numbered by element in the order of the structure's list, and are given only where an element's atoms differ by 0.05 e or more.", "A Bader charge is not an oxidation state: in a salt it's usually smaller, and in an alloy it also counts how the atoms share the space.", "Our own script averages the atoms' charges, and gives any maximum of the density on a bond between two like atoms of a non-metal or metalloid to those atoms.", "Electrons between the atoms, as in an electride, count as an atom's unless the density has a maximum there.", "The values leave out spin–orbit coupling."], "values": {"mean_charges_e": {"Au": -0.27, "Ge": 0.46, "Bi": 0.72}, "charges_of_unlike_sites_e": {"Au1": -0.09, "Au2": -0.08, "Au3": -0.3, "Au4": -0.29, "Au5": -0.42}, "mean_basin_volumes_Å3": {"Au": 20.8, "Ge": 16.4, "Bi": 24.1}}, "structure": {"cell": {"a": 3.921, "c": 13.663}, "sites": [["Au", "1a", 0, 0, 0], ["Au", "1b", 0.5, 0.5, 0], ["Au", "1c", 0.5, 0.5, 0.5], ["Au", "2g", 0, 0.5, 0.1507], ["Au", "2g", 0, 0.5, 0.3528], ["Ge", "1d", 0, 0, 0.5], ["Bi", "2g", 0, 0.5, 0.7506]], "relaxed_in": "r²SCAN", "starting_structure": "a calculated one from the Alexandria database"}, "ground_state": {"method": "r²SCAN", "program": "our DFT code", "energy_above_hull_meV_per_atom": 105, "magnetic_order": "none"}, "run_times": {"this_property": ["Our DFT code, r²SCAN single point with Bader charges (10 atoms, 486 k-points): 69 s on 4 vCPUs (Intel Xeon)."]}}